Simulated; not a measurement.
{"formula": "Ag2CuInSe4", "space_group": "I-42m", "property": "optical response and colour of a metal", "method": {"name": "r²SCAN", "program": "dft", "known_error": "In our tests on 21 metals, its reflectance near 633 nm missed the measured one by 4 percentage points in the median, but by 19 to 28 in copper, TiN and AuAl₂, and in an earlier test by 38 in VN."}, "notes": ["The spectrum is that of independent particles, without local fields or spin–orbit coupling. The free electrons' damping isn't calculated, but taken as 0.1 eV. The transitions between bands are smeared by 0.1 eV, and their lifetimes, which would smooth peaks and dips, are left out.", "A reflectance is a flat surface's at normal incidence, and the colour is that of its mirror reflection in daylight. They and ε are means over polarisations. The film is free-standing and has that mean ε, and the sunlight is AM1.5G. The sphere is far smaller than the wavelength, and a value for a range is a mean over photon energy. The dip is the lowest clear local minimum from 390 to 750 nm, and its place is only rough.", "r²SCAN puts the filled d bands of Ag too high, so any transitions from them begin too low, in a true metal by some tenths of an eV.", "The lowest plasmon is taken as the first energy at which ε₁ rises through zero with an ε₂ under 2, or under 5 if that zero is sharp. The strongest peak of energy loss can lie far higher. Over 8 eV ε₁ often grazes zero, so the plasmon can be many eV wide, and another zero could have counted. Its energy hasn't been tested against measurement."], "values": {"unscreened_plasma_energy_of_free_electrons_eV": 2.22, "least_unscreened_plasma_energy_over_polarisations_eV": 0.79, "polarisation_of_plasmon_and_onset": "across c", "lowest_plasmon_eV": 15.72, "interband_onset_eV": null, "reflectance_percent": {"450 nm": 30, "550 nm": 28, "633 nm": 26, "650 nm": 27}, "permittivity_at_633_nm": {"ε1": 4.4, "ε2": 3.8}, "dip_in_reflectance": {"wavelength_nm": 600, "reflectance_percent": 26}, "interband_ε2": {"0.5 eV": 31, "0.75 eV": 24, "1 eV": 15, "1.25 eV": 12, "1.5 eV": 6.0, "2 eV": 3.8, "3 eV": 7.1, "5 eV": 6.8}, "colour_CIELAB": {"L*": 60, "a*": -1, "b*": -4, "C*": 4}, "sunlight_absorbed_by_an_opaque_piece_percent": 61, "daylight_through_a_10_nm_film_percent": 59, "width_of_hyperbolic_range_eV": 0.0, "absorption_of_a_small_sphere_in_water_um2_per_um3": {"400 to 700 nm": 15, "700 to 1350 nm": 10}, "mean_interband_ε2_from_800_to_2500_nm": 17}, "structure": {"cell": {"a": 7.215, "c": 7.04}, "sites": [["Ag", "4d", 0, 0.5, 0.25], ["Cu", "2a", 0, 0, 0], ["In", "2b", 0, 0, 0.5], ["Se", "8i", 0.1761, 0.1761, 0.2287]], "relaxed_in": "r²SCAN", "starting_structure": "a calculated one from the Alexandria database"}, "ground_state": {"method": "r²SCAN", "program": "dft", "energy_above_hull_meV_per_atom": 96, "magnetic_order": "none"}, "notes_on_the_results": {"notes": ["The free electrons' plasma energy is 2.22 eV (2.7 across c and 0.8 along c). The plasmon is given for light polarised across c, where the crystal conducts best. That polarisation's ε₁ first rises through zero at 1.83 eV, but with an ε₂ of 4.7 that is too damped to count as a plasmon. With such a loss a zero counts only if its width is under a fifth of its energy, and this one's width is 0.68 eV. The lowest zero that is sharp, or has little loss, is the plasmon at 15.72 eV.", "Up to 8 eV, the mean ε₂ of the transitions between bands has local peaks of 7.9 at 3.7 eV and 7.3 at 4.9 eV. For light polarised across c, the ε₂ of the transitions between bands is already over 1 at 0.3 eV, the lowest energy that is looked at, so no onset is given. A clear window, in which it stays under 1 just above the plasmon, is looked for only where the plasmon lies under 5 eV.", "At 633 nm, depending on the polarisation, it reflects 25% across c and 28% along c, a contrast of 3 points.", "Between 0.5 and 5 eV, a small sphere of it in water absorbs with its most prominent peak at 1.71 eV, where its cross-section for each volume is 23 μm² per μm³ and ε is −2.2 + 5.0i for the polarisation that absorbs most. By 5 eV that cross-section has risen further, to 46. The sphere's plasmon needs ε₁ near −3.5 and a small ε₂.", "From 0.3 eV, the lowest energy that is looked at, to 1.82 eV, ε₁ is negative for one polarisation and positive for another, and that is the widest of several such stretches. But to count as hyperbolic it has to be larger in size than ε₂ in both, and no such range is 0.05 eV wide. Within that stretch it comes nearest at 0.32 eV, where ε is −46 + 59i across c and 4.5 + 5.7i along c."]}, "run_times": {"this_property": ["r²SCAN single point with independent-particle optics (8 atoms, 7×7×7 k-mesh, 120 bands, k·p interpolation between the k-points): 63 s on 4 vCPUs (Intel Xeon)."]}}